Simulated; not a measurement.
{"formula": "InTe", "space_group": "Pm-3m", "property": "surface energy and work function", "of": {"face": "(1 0 0)", "termination": "half a plane of Te, with In at 1.91 Å beneath it as cut"}, "method": {"name": "r²SCAN+rVV10 on a slab", "program": "dft"}, "notes": ["The cut leaves half of one plane on each side, and a face that ends in a whole plane can have very different values.", "The cut breaks 27.3 In–Te (3.32 Å) bonds per nm², for the two new faces together.", "The slab is bare and stoichiometric. A learned potential (PET-OMat) chose its cut and starting positions, from which r²SCAN+rVV10 relaxed it, with its middle held.", "The values leave out spin–orbit coupling."], "caution": "Some of these results are doubtful; see the notes after them.", "structure": {"cell": {"a": 3.829}, "sites": [["In", "1a", 0, 0, 0], ["Te", "1b", 0.5, 0.5, 0.5]], "relaxed_in": "r²SCAN+rVV10", "starting_structure": "a calculated one from the Materials Project", "slab": {"atoms": 16, "thickness_A": 15.3, "surface_cell": {"a": 3.83, "b": 7.66, "gamma": 90.0}}}, "values": {"surface_energy_J_per_m2": null, "work_function_eV": null}, "ground_state": {"method": "r²SCAN+rVV10", "program": "dft", "energy_above_hull_meV_per_atom": 322, "magnetic_order": "none"}, "notes_on_the_results": {"notes": ["More than 3.5 Å below the face, neighbouring atoms move 1.3 Å against each other as the slab relaxes, so it may no longer be a piece of this crystal. So its figures are unreliable, and none is given as a value.", "The remaining notes are on the crystal's structure and ground state.", "The crystal lies 322 meV per atom above another structure of this formula, one built by analogy with a form of InSe, in space group R3m."], "on_the_method": {"known_error": "None applies, since it gives no value."}}, "run_times": {"this_property": ["The learned potential PET-OMat, first guess at the structure, which DFT may not use (2 atoms): 9 s on 4 vCPUs (AMD EPYC).", "The learned potential PET-OMat, screening and relaxations of candidate slabs, 3 runs (at most 112 atoms): from 31 s (1 face) to 1.9 min (8 faces) on 16 vCPUs (AMD EPYC), summing to 3.2 min.", "r²SCAN+rVV10 relaxation in a fixed cell (36 atoms, 25 k-points, cell with vacuum, 8 steps): 6 s on one H100 GPU.", "r²SCAN+rVV10 relaxation in a fixed cell, 3 runs (cell with vacuum): from 24 s (16 atoms, 50 k-points, 4 steps) to 1.8 min (36 atoms, 25 k-points, 9 steps) on 16 vCPUs (AMD EPYC), summing to 3.0 min.", "r²SCAN+rVV10 single point (36 atoms, 56 k-points, cell with vacuum): 4 s on one H100 GPU.", "r²SCAN+rVV10 single point, 3 runs (4 atoms): from 12 s (2,040 k-points) to 79 s (1,800 k-points) on 4 vCPUs, summing to 2.6 min.", "r²SCAN+rVV10 single point, 3 runs (cell with vacuum): from 22 s (16 atoms, 120 k-points) to 71 s (36 atoms, 56 k-points) on 16 vCPUs (AMD EPYC), summing to 2.5 min.", "Together these used 2.5 vCPU-hours and 11 s of an H100.", "These runs were for 4 cuts of its faces together."]}}